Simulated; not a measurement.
{"formula": "Cs3In2Cl9", "space_group": "R-3c", "property": "vacancy", "of": {"defect": "Cs vacancy", "charge": 0}, "method": {"name": "r²SCAN+rVV10 supercell, relaxed in a fixed cell", "program": "dft", "known_error": "In 25 pure metals the vacancy's energy was 0.3 eV from the measured one on average and up to 1.1 eV off, and five vacancies other than O's in compounds with a gap were 0.2 to 1.1 eV too low; no alloy or metallic compound was checked, and of magnetic compounds only two oxides, whose O vacancies were 0.3 and 0.9 eV too high."}, "notes": ["It is in a supercell of 84 atoms that repeats every 12.6 Å.", "In the compound the chemical potential of Cs is at most its element's, and wherever it is lower, the vacancy costs less by as much.", "Only the neutral defect was calculated, though in a crystal with a gap a charged one may cost less.", "The remaining notes are on the crystal's structure and ground state.", "The gap of a halide in r²SCAN+rVV10 is typically 25 to 35% too narrow, by our tests."], "caution": "Some of these results are doubtful; see the notes after them.", "values": {"formation_energy_with_its_atom_put_in_its_element_eV": 6.55, "the_same_with_no_atom_moved_eV": 6.63, "element_as": "bcc Cs (space group Im-3m)", "change_of_net_moment_muB": null}, "structure": {"cell": {"a": 12.637, "c": 18.01}, "sites": [["Cs", "18e", 0.3398, 0, 0.25], ["In", "12c", 0, 0, 0.1505], ["Cl", "18e", 0.8456, 0, 0.25], ["Cl", "36f", 0.0036, 0.1733, 0.4117]], "relaxed_in": "r²SCAN+rVV10", "starting_structure": "a measured one from the Crystallography Open Database"}, "ground_state": {"method": "r²SCAN+rVV10", "program": "dft", "energy_above_hull_meV_per_atom": 0, "magnetic_order": "none"}, "notes_on_the_results": {"notes": ["Relaxing moves the nearest atoms: 12 Cl by 0.03 Å outwards on average.", "It has no moment in this cell, where both spins share an odd number of electrons equally, though a lone vacancy would have at least one unpaired. The crystal's gap in r²SCAN+rVV10 is 4.10 eV, and the vacancy leaves 1.0 holes in the valence band or near it. Electrons or holes crowd the band of so small a cell, and an estimate of that, 0.03 eV, has been taken off the energy.", "Many real oxides, nitrides and halides trap a hole on one or two anions beside a cation's vacancy, and a functional without exact exchange tends to spread it. So such a vacancy's empty levels may lie much deeper in the gap, and nothing here shows that it is a shallow acceptor.", "A learned potential (PET-OMat) gave DFT its first guess, and found no other low minimum by pushing the atoms around this vacancy."]}, "run_times": {"this_property": ["The learned potential PET-OMat, relaxations of a supercell with a vacancy (83 atoms, 1 defect position): 32 s on 16 vCPUs (Intel Xeon).", "r²SCAN+rVV10 relaxation in a fixed cell, 2 runs (4 k-points, 4 steps): 26 s (84 atoms) and 31 s (83 atoms) on 16 vCPUs (Intel Xeon).", "r²SCAN+rVV10 single point, 4 runs (83 atoms): from 34 s (4 k-points) to 64 s (4 k-points, spin-polarised) on 16 vCPUs (Intel Xeon), summing to 3.3 min.", "r²SCAN+rVV10 single point, 2 runs (28 atoms): 26 s (12 k-points) and 31 s (27 k-points) on 4 vCPUs (Intel Xeon).", "Together these used 80 vCPU-minutes.", "Its runs, timed or not, include those on the perfect crystal, but not any shared ones behind its element's energy."]}}